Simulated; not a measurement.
{"formula": "NiIn2SnO6", "space_group": "R3", "property": "electronic permittivity and Born charges", "method": {"name": "HSE06 perturbation theory, with the ions held, on the structure from r²SCAN+U (U = 2.4 eV on Ni), in its magnetic order", "program": "dft", "known_error": "In our tests of HSE06 on 15 magnetic insulators, beside four in which it gave no value or didn't finish, the electronic permittivity was typically 6% from the measured one, and no crystal's mean error was much over 10%, except in two compounds of Eu, whose values were 20 and 51% too high."}, "notes": ["The indices and the reflectance, at normal incidence, hold well below the gap and above the vibrations, and the polarisability is by Clausius and Mossotti's relation. A single permittivity is a mean over directions, and the single index and the reflectance follow from the mean electronic permittivity. The principal indices are listed lowest first, and the birefringence is their spread.", "Tensors have x along a and y in the plane of a and b, and a Born tensor is that of the atom at its site's listed position, with a row for each direction of the field. An element's sites are numbered in the structure's order.", "The structure's stability wasn't tested in HSE06.", "The values leave out spin–orbit coupling.", "The remaining notes are on the crystal's structure and ground state.", "In our tests on oxides of divalent Mn or Ni, the gap in r²SCAN with a U was mostly too narrow, by up to 1.8 eV.", "r²SCAN+U can choose the wrong magnetic order, or give one to a crystal that really has none."], "caution": "Some of these results are doubtful; see the notes after them.", "structure": {"cell": {"a": 5.378, "c": 14.243}, "sites": [["Ni", "3a", 0, 0, 0], ["In", "3a", 0, 0, 0.2129], ["In", "3a", 0, 0, 0.7122], ["Sn", "3a", 0, 0, 0.5009], ["O", "9b", 0.0183, 0.7137, 0.5996], ["O", "9b", 0.0218, 0.3111, 0.1007]], "relaxed_in": "r²SCAN+U (U = 2.4 eV on Ni)", "starting_structure": "a calculated one from the Alexandria database"}, "values": {"electronic_permittivity": 4.2, "refractive_index": 2.05, "principal_refractive_indices": [2.018, 2.064, 2.064], "birefringence": 0.046, "reflectance_below_the_gap": 0.118, "electronic_polarisability_Å3_per_formula_unit": 14.6, "electronic_permittivity_tensor": [[4.26, 0, 0], [0, 4.26, 0], [0, 0, 4.07]], "born_charges_e": [{"site": "Ni", "mean": 2.21, "tensor": [[2.2, 0.04, 0], [-0.04, 2.2, 0], [0, 0, 2.23]]}, {"site": "In1", "mean": 3.35, "tensor": [[3.47, -0.14, 0], [0.14, 3.47, 0], [0, 0, 3.13]]}, {"site": "In2", "mean": 3.42, "tensor": [[3.4, 0.02, 0], [-0.02, 3.4, 0], [0, 0, 3.47]]}, {"site": "Sn", "mean": 4.08, "tensor": [[4.12, 0.11, 0], [-0.11, 4.12, 0], [0, 0, 4.01]]}, {"site": "O1", "mean": -2.15, "tensor": [[-2.02, 0.13, -0.37], [0.17, -2.29, -0.07], [-0.43, -0.17, -2.15]]}, {"site": "O2", "mean": -2.2, "tensor": [[-2.12, 0, -0.36], [-0.02, -2.35, -0.28], [-0.49, -0.35, -2.13]]}]}, "ground_state": {"method": "r²SCAN+U", "program": "dft", "energy_above_hull_meV_per_atom": 39, "magnetic_order": "antiferromagnetic"}, "notes_on_the_results": {"notes": ["Those differ slightly, which adds to the error of any difference between the runs, and can by itself fail a check.", "The field's k-mesh was a little too coarse. So HSE06's response is corrected by half of the change that PBEsol+U shows from that mesh to a converged one, since HSE06's electronic permittivity changed by about that share in our tests. Uncorrected, the mean electronic permittivity is 4.16."]}, "run_times": {"this_property": ["HSE06 single point (20 atoms, 25 k-points, spin-polarised): 42 s on 16 vCPUs (Intel Xeon).", "HSE06 DFPT permittivity and Born charges with their ground state (20 atoms, 25 k-points, spin-polarised): 28 min on 32 vCPUs (Intel Xeon).", "PBEsol+U single point (20 atoms, 49 k-points, spin-polarised): 14 s on 4 vCPUs (AMD EPYC).", "PBEsol+U single point (20 atoms, 196 k-points, spin-polarised): 16 s on 16 vCPUs (Intel Xeon).", "PBEsol+U single point with band energies, 3 runs (20 atoms, 196 k-points, spin-polarised): from 30 s (bands at 7 k-points) to 46 s (bands at 46 k-points) on 16 vCPUs (Intel Xeon), summing to 1.8 min.", "PBEsol+U DFPT permittivity and Born charges with their ground state (20 atoms, 25 k-points, spin-polarised): 2.5 min on 16 vCPUs (Intel Xeon).", "PBEsol+U DFPT permittivity and Born charges with their ground state (20 atoms, 108 k-points, further k-points of its own for the field's response, spin-polarised): 2.3 min on 16 vCPUs (Intel Xeon).", "Together these used 17 vCPU-hours."]}}